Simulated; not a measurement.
{"formula": "YBi2O4I", "space_group": "P4/mmm", "property": "band gap under pressure", "method": {"name": "r²SCAN, from cells of slightly less and more volume with the shape and atoms relaxed, at 0 K", "program": "dft", "known_error": "In our tests of r²SCAN on nine mostly stiff crystals without moments, the gap's dE/d ln V was on average 1.0 eV from the measured one and its dE/dP 7 meV per GPa, though a soft crystal's error per GPa can be many times that."}, "notes": ["The slopes leave out spin–orbit coupling, which can change them.", "The remaining notes are on the crystal's structure and ground state.", "The gap in r²SCAN is typically 20 to 30% too narrow, by our tests.", "With spin–orbit coupling a gap in r²SCAN is usually too narrow, so it needn't be nearer the real one than the gap without."], "values": {"gap_slope_with_pressure_meV_per_GPa": 105, "gap_slope_with_log_volume_eV": -6.91, "least_direct_gap_slope_with_log_volume_eV": -7.66, "hydrostatic_bulk_modulus_GPa": 66.0}, "structure": {"cell": {"a": 3.91, "c": 9.681}, "sites": [["Y", "1a", 0, 0, 0], ["Bi", "2h", 0.5, 0.5, 0.2545], ["O", "4i", 0, 0.5, 0.1418], ["I", "1b", 0, 0, 0.5]], "relaxed_in": "r²SCAN", "starting_structure": "a measured one from the Crystallography Open Database"}, "ground_state": {"method": "r²SCAN", "program": "dft", "energy_above_hull_meV_per_atom": 0, "band_gap_eV": 1.76, "band_gap_with_spin_orbit_eV": 1.34, "magnetic_order": "none"}, "notes_on_the_results": {"notes": ["With 2% less and more volume (steps of 0.02 in ln V), and the shape and atoms relaxed, the pressure changes by +1.38 and −1.26 GPa, which is a bulk modulus of 66.0 GPa. Each 1% of volume changes a by 0.18% and c by 0.64%.", "The r²SCAN gap changes by +133 meV when squeezed and by −143 meV when stretched, so dE/d ln V is −6.91 eV and dE/dP is 104.6 meV per GPa.", "The least direct gap changes by +148 meV when squeezed and by −158 meV when stretched, so its dE/d ln V is −7.66 eV and its dE/dP is 116.0 meV per GPa."]}, "run_times": {"this_property": ["r²SCAN relaxation in a fixed cell, 5 runs (8 atoms, 256 k-points): from 9 s (1 step) to 22 s (4 steps) on 4 vCPUs (AMD EPYC), summing to 69 s.", "r²SCAN single point with band energies, 3 runs (8 atoms, 64 k-points, bands at 24 k-points): 6 to 8 s each on 4 vCPUs (AMD EPYC), summing to 20 s.", "Together these used 5.9 vCPU-minutes."]}}